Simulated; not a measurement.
{"formula": "ScRuPdSn", "space_group": "F-43m", "property": "a calculation that gave no result", "of": {"calculation": "magnetocrystalline anisotropy", "settings": {"functional": "r2SCAN", "self-consistent": false}}, "method": {"name": "magnetocrystalline anisotropy, for the crystal as relaxed in r²SCAN", "program": "dft"}, "caution": "The crystal's structure or ground state is in some doubt; see the notes after the results.", "structure": {"cell": {"a": 6.451}, "sites": [["Sc", "4a", 0, 0, 0], ["Ru", "4c", 0.25, 0.25, 0.25], ["Pd", "4d", 0.75, 0.75, 0.75], ["Sn", "4b", 0.5, 0.5, 0.5]], "relaxed_in": "r²SCAN", "starting_structure": "a calculated one from the Open Quantum Materials Database"}, "ground_state": {"method": "r²SCAN", "program": "dft", "energy_above_hull_meV_per_atom": 57, "magnetic_order": "ferromagnetic", "kind_of_order_is_decided_in_this_method": false}, "notes_on_the_results": {"notes": ["No orbital moments are given, since its moments vanish in this functional. By its cubic symmetry the crystal has no anisotropy of second order.", "The remaining notes are on the crystal's structure and ground state.", "The magnetic order is undecided, since the lowest states are too close to rank with confidence. DFT often gives a metal weak moments that the real one lacks, so this one's may not be real."]}, "run_times": {"this_calculation": ["r²SCAN single point with force-theorem magnetic anisotropy, stopped by an error, 3 runs (4 atoms, 8×8×8 k-mesh, spin-polarised): 12 to 43 s each on 16 vCPUs (AMD EPYC), summing to 73 s."]}}